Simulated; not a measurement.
{"formula": "Nb4InAlC2", "space_group": "P-6m2", "property": "phonon-limited electrical resistivity", "method": {"name": "Harmonic phonons and their coupling to the electrons by linear response in r²SCAN, without spin–orbit coupling, and then the Boltzmann equation, whose result our own script scales to the converged plasma energy", "program": "dft", "known_error": "In our tests it gave 0.35 to 1.6 times the measured resistivities of 37 compounds, and typically 0.85 times."}, "notes": ["In and Al are ordered here on sites with like surroundings, over which a real sample may mix them at random. The resistivity is the ordered model's. Scattering by disorder is left out, and can far outweigh the phonons', so the disordered alloy's may be many times higher.", "The mesh of phonons stands for a supercell 13 Å wide. The electrons' smearing of 0.4 eV, with which the phonons were calculated, can hide a weak charge-density wave. For the sums over the Fermi surface, the phonons and their coupling were interpolated onto a much denser mesh.", "The resistivity that is given without an axis is the inverse of the conductivity's mean over directions, the mean free path is a mean too, and the plasma energy a root mean square.", "In our tests on 20 superconductors, λ in r²SCAN was typically 1.5 times the value inferred from experiment."], "caution": "Some of these results are doubtful; see the notes after them.", "structure": {"cell": {"a": 3.142, "c": 14.216}, "sites": [["Nb", "2g", 0, 0, 0.3428], ["Nb", "2h", "1/3", "2/3", 0.1713], ["In", "1a", 0, 0, 0], ["Al", "1d", "1/3", "2/3", 0.5], ["C", "2i", "2/3", "1/3", 0.2565]], "relaxed_in": "r²SCAN", "starting_structure": "a calculated one, made by putting other elements into a structure from the Materials Project or the Crystallography Open Database and relaxing it with the learned potential PET-OMat"}, "values": {"resistivity_300K_microohm_cm": 23, "resistivity_by_axis_300K_microohm_cm": {"a": 17, "c": 73}, "resistivity_rise_300K_percent_per_K": 0.41, "resistivity_77K_microohm_cm": 2.5, "resistivity_of_8nm_wire_along_best_of_three_axes_300K_microohm_cm": 27, "current_weighted_mean_free_path_300K_nm": 6.6, "drude_lifetime_300K_fs": 11, "electronic_thermal_conductivity_by_wiedemann_franz_300K_W_per_m_K": 31, "plasma_energy_eV": 4.3, "plasma_energy_by_axis_eV": {"a": 5.0, "c": 2.4}, "root_mean_square_fermi_speed_1e6_m_per_s": 0.49, "states_of_both_spins_at_fermi_level_per_eV_per_atom": 0.45, "electron_phonon_coupling_lambda": 0.41, "transport_electron_phonon_coupling": 0.43, "phonon_energy_below_which_half_of_the_transport_coupling_lies_meV": 24, "phonon_energy_below_which_half_of_the_resistivity_at_77K_lies_meV": 21}, "ground_state": {"method": "r²SCAN", "program": "dft", "energy_above_hull_meV_per_atom": 6, "magnetic_order": "none"}, "notes_on_the_results": {"notes": ["In μΩ cm, the resistivity is 1207 times the transport coupling, λ_tr, over the square of the plasma energy in eV, times 0.87 for how fully 300 K excites the phonons, and times 0.97 for the rest: the current favours the states that scatter least, and the bands change within kT of the Fermi level. The rise with temperature and the value at 77 K are by Ziman's formula, which at 77 K lay 10 to 80% above the full Boltzmann equation in our tests.", "The wire is a square one along a, the best of three directions at right angles, whose walls scatter every electron diffusely. Wires in other directions may differ: in our two tests on cubic metals, they gave up to 7% more in NiAl, and about twice as much in ReO₃.", "The mean free path isn't scaled to the converged plasma energy, and its convergence with the mesh for the Fermi surface wasn't checked. With an eighth of the points on the mesh for the Fermi surface, the resistivity comes out within 1%, and the wire's differs by under 1%. The full mesh's density of states is within 3% of the converged one. The phonons' own mesh wasn't refined. At q = (0, 0, 0.5) and q = (0.5, 0, 0.5) in the reciprocal axes of the cell that is given, where a distortion would double the primitive cell, the phonons are merely interpolated, so an instability there could be missed."]}, "run_times": {"this_property": ["r²SCAN single point, 2 runs (8 atoms): 8 s (128 k-points) and 23 s (1,024 k-points) on 4 vCPUs (Intel Xeon).", "r²SCAN relaxation (8 atoms, 432 k-points, 4 steps): 17 s on 4 vCPUs (Intel Xeon).", "r²SCAN relaxation (8 atoms, 1,024 k-points, 4 steps): 8 s on 16 vCPUs (AMD EPYC).", "r²SCAN DFPT electron–phonon coupling with its ground state, Boltzmann resistivity and Eliashberg equations (8 atoms, 432 k-points, 16-point q-mesh, 8,192-point fine k- and q-mesh): 10 min on 60 vCPUs (Intel Xeon).", "Together these used 10 vCPU-hours."]}}